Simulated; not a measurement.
{"formula": "C17H17O5P", "space_group": "P2_1", "property": "point defect", "of": {"defect": "F on O's site", "site": ["O", "2a", 0.1329, 0.656, 0.6017]}, "method": {"name": "r²SCAN+rVV10 supercell at one k-point, searched from several starting structures in PBEsol, relaxed in VASP, given its energies by single points in our DFT code, corrected for its size, and set against HSE06's band edges", "program": "VASP 6.6.1 for the supercells' structures, with our DFT code for their energies, our DFT code for the band edges and the permittivity, and pydefect 0.10.1 for the correction", "known_error": "Twenty donors' levels were 0.15 eV from measured ones on average, but the seven deeper than 0.1 eV were 0.4 off and the worst 1.4; formation energies were 0.5 eV off for Schottky and Frenkel pairs, nearly all in halides, and a like calculation of neutral oxygen vacancies was 0.8 eV off. All those tests but the oxygen vacancies' had VASP's energies for the supercells, and not our DFT code's. The cells weren't relaxed again in our DFT code, which would usually change the energies only slightly."}, "notes": ["The remaining notes are on the crystal's structure and ground state.", "In a crystal of molecules, the gap in r²SCAN+rVV10 was typically 35 to 45% narrower than by G₀W₀ in our tests."], "caution": "Some of these results are doubtful; see the notes after them.", "structure": {"cell": {"a": 10.508, "b": 7.091, "c": 10.513, "beta": 104.83}, "sites": [["C", "2a", -0.0013, 0, 0.1122], ["C", "2a", 0.0893, 0.4295, 0.2957], ["C", "2a", 0.2426, 0.234, 0.8383], ["C", "2a", 0.2674, 0.0178, 0.4404], ["C", "2a", 0.2665, 0.0518, 0.5701], ["C", "2a", 0.2988, 0.7681, 0.0264], ["C", "2a", 0.3022, 0.2576, 0.9821], ["C", "2a", 0.322, 0.7712, 0.902], ["C", "2a", 0.3322, 0.1409, 0.375], ["C", "2a", 0.3343, 0.2075, 0.6367], ["C", "2a", 0.3419, 0.2371, 0.7754], ["C", "2a", 0.3977, 0.2979, 0.4401], ["C", "2a", 0.4007, 0.3296, 0.5709], ["C", "2a", 0.4026, 0.7598, 0.1407], ["C", "2a", 0.4471, 0.2674, 0.9987], ["C", "2a", 0.4514, 0.7712, 0.8886], ["C", "2a", 0.4701, 0.2602, 0.8736], ["H", "2a", 0.0604, 0.5194, 0.9882], ["H", "2a", 0.0443, 0.5762, 0.8186], ["H", "2a", 0.0723, 0.709, 0.5241], ["H", "2a", 0.0752, 0.2955, 0.3402], ["H", "2a", 0.0983, 0.0504, 0.1208], ["H", "2a", 0.1012, 0.5277, 0.6061], ["H", "2a", 0.1402, 0.5265, 0.3726], ["H", "2a", 0.1441, 0.4105, 0.2217], ["H", "2a", 0.1984, 0.7693, 0.0355], ["H", "2a", 0.2155, 0.8958, 0.3904], ["H", "2a", 0.2169, 0.9543, 0.6207], ["H", "2a", 0.2403, 0.7717, 0.8148], ["H", "2a", 0.3296, 0.1178, 0.2725], ["H", "2a", 0.3825, 0.7506, 0.2366], ["H", "2a", 0.4468, 0.3962, 0.3893], ["H", "2a", 0.4506, 0.4524, 0.6213], ["H", "2a", 0.4706, 0.7724, 0.792], ["P", "2a", 0.0723, 0.2145, 0.7632], ["O", "2a", -0.0053, 0.2998, 0.8603], ["O", "2a", 0.0335, 0.2998, 0.6299], ["O", "2a", 0.0416, -0.0014, 0.7686], ["O", "2a", 0.1329, 0.656, 0.6017], ["O", "2a", 0.2458, 0.2683, 0.0695]], "relaxed_in": "r²SCAN+rVV10", "starting_structure": "a measured one from the Crystallography Open Database"}, "values": {"host_band_gap_eV": 2.85, "stable_charges": [1, 0], "further_charges_may_be_stable": true, "transition_levels": [{"charges": "+1/0", "above_valence_band_eV": null, "below_conduction_band_eV": null}], "formation_energy_with_fermi_level_at_valence_band_top_eV": {"+1": -1.42, "0": null}, "formation_energy_with_fermi_level_in_mid_gap_eV": 0.01, "growth_for_these_energies": {"chemical_potentials_from_elements_at_0_K_eV": {"F": -3.29, "O": -2.56}, "in_equilibrium_with": ["the phases into which the crystal would decompose, in its place", "elemental C", "solid CH₄ from the Materials Project", "solid H₂O from the Materials Project", "solid (H₃O)F from the Materials Project"]}}, "ground_state": {"method": "r²SCAN+rVV10", "program": "our DFT code", "energy_above_hull_meV_per_atom": 202, "magnetic_order": "none"}, "notes_on_the_results": {"notes": ["Charges from +1 to −1 were calculated, in a supercell of 160 atoms whose images lie 12.7 Å apart. There, at one mean-value k-point, away from Γ, VASP relaxed ten defect structures with PBEsol, and then, with r²SCAN+rVV10, the best at each charge that the defect held. A relaxation stops, often at its first step in the second functional, once it is predicted to gain under 4 meV more in the first or 8 meV in the second, and that gain is counted. One that runs out of steps may have up to 50 meV left. The size correction (after Kumagai and Oba) uses a static permittivity of 3.1 to 4.1 by axis. One starting structure wasn't calculated, since by its atoms' distances it has an organic phosphoryl fluoride or cyanide, a class that includes chemical weapons or their closest precursors. Other starting structures on the same site may have gone too, and this report's counts of starting structures and sites may still include them. So a lower state or site may have been missed, and that may be the real reason wherever a run is said to have failed. Of two sites it is on the one that is lowest at a charge of +1, by 1.56 eV in PBEsol. Its other charges were started only there, and on another site its levels may differ. Of the five sites that O has, only three were calculated.", "Aligned by the mean electrostatic potential, HSE06's valence-band top lies 0.36 eV below r²SCAN+rVV10's, and its conduction-band bottom 0.38 eV above r²SCAN+rVV10's, whose gap is 2.12 eV with the supercell's settings. Unless it is said below, a deep level stays put while those edges move, so its depth changes by that edge's shift.", "The formation energies and levels are from single points in our DFT code with r²SCAN+rVV10, at the same k-point, on the structures that VASP relaxed: the perfect cell's and the defect's at a charge of +1. The elements' energies are our DFT code's too, as the chemical potentials are. The structures, the spins, the orbitals that decide which states count and the band masses are VASP's. So are r²SCAN's own gap and band edges above.", "The level (+1/0) isn't settled: at a charge of 0, no state was found that holds its electron, but with a calculated band mass of 13 free-electron masses that would be bound too tightly for a hydrogen-like model. It isn't known whether the defect can turn negative.", "At a charge of +1, it has 2 H at 1.19 to 1.27 Å, where O had 2 H at 0.97 Å, and lies 0.5 Å off the site.", "By these energies the crystal can't form from H₂ and O₂ at 1000 K and 1 bar (−0.71 eV for H and −1.10 eV for O), so, of the growths that its competing phases allow, the one that needs the least of those gases is taken, whether or not it is the best. These energies put the crystal 202 meV per atom above its competing phases of other formulas, so it is taken as level with them, which narrows the chemical potentials' range or fixes them.", "At a charge of −1 the extra electrons spread widely from each of the search's usual starting structures that settled in PBEsol, whose conduction band lies too low. A DX centre isn't ruled out.", "These further numbers aren't settled. With a calculated band mass of 13 free-electron masses, a hydrogen-like model would bind the electron at a charge of 0 by roughly 14 eV, though it doesn't hold for so tight an orbit.", "These numbers aren't settled, and are only for information. With the Fermi level at the valence-band top, the formation energy came out at 1.19 eV or less at a charge of 0. A bound isn't a run's energy, but that of the next charge with a weakly bound carrier added.", "With the Fermi level less than 1.42 eV above the valence-band top its energy is below zero, so it would form until it had pushed the Fermi level back. No growth is in equilibrium with so unstable a crystal. Its own atoms' chemical potentials are on average 0.20 eV higher than those that are used, and one element's may be many times that, which would shift the formation energies, but not the levels. The supercell's shape and volume were held, and the strain around this F reaches its images, so the formation energies may be too high or too low.", "Only the nearest neighbours are listed, so longer bonds may be left out. HSE06 often makes so wide a gap too narrow, by a few tenths of an eV or, in the widest, by over 2 eV, so levels may lie further from one edge or both than is given, and one just inside the true gap may be missed. The edges' error also passes into the formation energies of charged states, and of those with a shallow or localised carrier.", "The remaining notes are on the crystal's structure and ground state.", "Its volume ends 8% smaller than in the measured structure from which it began. The calculation leaves out thermal and zero-point expansion."]}, "run_times": {"this_property": ["Our DFT code, r²SCAN single point, 2 runs (80 atoms): 11 s (18 k-points) and 44 s (54 k-points) on 16 vCPUs.", "Our DFT code, r²SCAN single point with band energies, 3 runs (80 atoms): from 24 s (24 k-points, bands at 4 k-points) to 85 s (18 k-points, bands at 31 k-points) on 16 vCPUs (Intel Xeon), summing to 2.9 min.", "Our DFT code, HSE06 single point with band energies (80 atoms, 18 k-points, bands at 3 k-points): 5.3 min on 32 vCPUs (Intel Xeon).", "Our DFT code, r²SCAN DFPT Γ-point phonons, permittivity and Born charges with their ground state (80 atoms, 24 k-points, further k-points of its own for the field's response): 15 min on 16 vCPUs (Intel Xeon).", "pydefect, finite-size charge corrections, 9 runs: 1 s each on 4 vCPUs (AMD EPYC), summing to 9 s.", "Our DFT code, r²SCAN+rVV10 single point, 2 runs (160 atoms, 1 k-point): 27 s and 33 s (charged cell) on 4 vCPUs (Intel Xeon).", "Our DFT code, r²SCAN+rVV10 single point with band energies (80 atoms, 24 k-points, bands at 4 k-points): 95 s on 4 vCPUs (Intel Xeon).", "Its runs, timed or not, include those on the perfect crystal, and any on an element, but not those behind its hull of competing phases."]}}